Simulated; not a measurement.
{"formula": "BaTa2O6", "space_group": "P4/mmm", "property": "refractive index and optical absorption", "method": {"name": "r²SCAN by independent particles, moved to HSE06's gap, without excitons, local fields, phonons or spin–orbit coupling", "program": "dft", "known_error": "In our tests on 54 crystals with direct gaps over 1.2 eV, it missed the refractive index measured below the gap by 3% on average, while Abbe numbers were about a quarter too high, and absorption near the edge was often only half the measured."}, "notes": ["The onsets share the error of HSE06's gap. In our tests on 25 oxides of early transition metals to which it gave 2 to 4 eV, HSE06 missed the measured gap, mostly an edge of absorption, by 0.4 eV on average, and was usually too wide.", "The remaining notes are on the crystal's structure and ground state.", "The gap in r²SCAN is typically 20 to 30% too narrow, by our tests."], "caution": "Some of these results are doubtful; see the notes after them.", "structure": {"cell": {"a": 3.966, "c": 8.086}, "sites": [["Ba", "1a", 0, 0, 0], ["Ta", "2h", 0.5, 0.5, 0.265], ["O", "1c", 0.5, 0.5, 0], ["O", "1d", 0.5, 0.5, 0.5], ["O", "4i", 0, 0.5, 0.243]], "relaxed_in": "r²SCAN", "starting_structure": "a calculated one from the Open Quantum Materials Database"}, "values": {"refractive_index_at_long_wavelengths": 2.12, "electronic_permittivity": 4.48, "refractive_index_at_589_nm": 2.18, "refractive_index_at_589_nm_by_polarisation": {"across c": 2.19, "along c": 2.16}, "birefringence_at_long_wavelengths": 0.019, "birefringence_at_589_nm": 0.023, "abbe_number": 25, "onset_of_direct_absorption_at_1_per_μm_eV": 4.06, "onset_above_band_gap_eV": 0.41, "onset_of_direct_absorption_at_10_per_μm_eV": 4.74, "direct_absorption_at_589_nm_per_μm": 0, "efficiency_of_an_ideal_solar_cell_0.5_μm_thick_by_direct_absorption_percent": 0.0}, "ground_state": {"method": "r²SCAN", "program": "dft", "energy_above_hull_meV_per_atom": 56, "magnetic_order": "none"}, "notes_on_the_results": {"notes": ["Every transition is moved up by 0.96 eV, which makes the least direct gap 4.01 eV, as in HSE06. The band gap in HSE06 is 3.66 eV, and without phonons nothing is absorbed between the two.", "The transition across r²SCAN's least direct gap, at Γ, is weak: its Kane energy 2|p|²/m is 0.76 eV, as a mean over polarisations (1.1 across c and 0.00 along c). That is summed over the 2 transitions within about 0.03 eV of the lowest. The first transition at that point whose mean Kane energy is 1 eV or more lies 0.42 eV higher.", "Some polarisation reaches 1 per μm at 4.04 eV, and at 4.43 eV all of them do, a spread of 0.39 eV. By axis, it is first reached at 4.04 eV across c and 4.43 eV along c. In between, the strongest absorption falls back to 1.9 per μm, at 4.42 eV.", "Up to 11 eV, the mean ε₂, smoothed, has peaks of 5.5 at 6.1 eV and 7.1 at 7.3 eV.", "Spin–orbit coupling, which is left out, narrows the least direct gap by 0.14 eV, and may move the onsets by as much.", "The remaining notes are on the crystal's structure and ground state.", "The crystal lies 56 meV per atom above another structure of this formula, one built by analogy with a form of BaNb₂O₆, in space group Pbam."]}, "run_times": {"this_property": ["HSE06 single point with band energies (9 atoms, 64 k-points, bands at 2 k-points): 18 s on 16 vCPUs (AMD EPYC).", "r²SCAN single point with independent-particle optics, 2 runs (9 atoms, 128 k-points): 11 s (1 k-point for the optics, 30 empty bands) and 2.7 min (43 empty bands) on 4 vCPUs (AMD EPYC).", "Together these used 16 vCPU-minutes."]}}